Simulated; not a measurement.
{"material": "amorphous Ta₀.₇Si₀.₃O₂.₀₁N₀.₂₂ on GaN", "family": "amorphous insulators on GaN and silicon carbide", "design": {"channel": "GaN", "host": "Ta", "guest": "Si", "share": 0.3, "nitrogen": 0.1}, "what": "one cell of amorphous Ta₀.₇Si₀.₃O₂.₀₁N₀.₂₂", "formula": "Ta23N7O67Si10", "method": "Quenched from the melt with the learned potential PET-MAD, which also gave the vibrations, and relaxed with its cell in r²SCAN (our DFT code). The gap with vibrations is from one snapshot, so its difference from the gap at rest is noisy. A gap is at Γ. It passes over one filled level for every 20 anions, and up to as many empty ones that are spread over fewer than ten atoms. The optical permittivity is from r²SCAN in VASP.", "check_against_measurements": {"summary": "Barriers for holes were compared with 18 photoemission values from three groups, mostly of simple oxides on GaN. A change of insulator within one group's values was 0.63 eV off, against 1.03 eV for predicting no change, but among the metal oxides alone it was hardly better than predicting no change. Barriers for electrons failed the same check (1.6 eV off, no better than no change), and oxynitrides, the interface's own dipole and the other properties are unchecked.", "properties": {"barrier for holes": {"bar": "missed, with an error in a change of 0.63 eV, where 0.5 was allowed and predicting no change gives 1.03", "least_change_taken_as_resolved": "0.65 eV"}}, "failed": {"barrier for electrons": "an error in a change of 1.63 eV, against a bar of 0.50 and 1.60 for predicting no change"}}, "known_limit": "Against 12 measured cases on GaN and SiC, ten of this method's conduction edges were within about 0.8 eV, as often high as low. MgO's was about 3 eV too low, and that of an oxide of Al and Ti 1.5 eV too high. So a change in the barrier for electrons between insulators was no better than predicting none.", "caveats": ["By our own rule, a cell is partly crystallised if its cations' strongest Bragg peak is over half a perfect crystal's. Glassy ones have 0.15 to 0.4 of it, and some lie between.", "The hybrid's gaps of these glasses can miss those of real films by about 2 eV either way. Silica's is 9.9 eV against a measured 8.9 (Afanas'ev and Stesmans, 2000), and MgO's barriers on GaN are 2.3 eV for holes and 0.1 for electrons, against a measured 1.2 and 2.8 (Supardan and colleagues, 2019)."], "quench_ps": 14.1, "partly_crystallised": false, "density_g_cm3": 5.573, "optical_permittivity_zz": 3.458, "gap_ev": {"r2scan": 3.691, "hse06": 4.63, "dielectric_dependent_pbe0": 5.735, "dielectric_dependent_pbe0_with_vibrations": 5.841}, "cations": {"Si": {"anions_around": 4.1, "median_bond_angstrom": 1.632}, "Ta": {"anions_around": 5.348, "median_bond_angstrom": 1.947}}, "largest_force_left_ev_angstrom": 0.037, "structure_from_learned_potential": {"lattice_angstrom": [[11.88, 0.0, 0.0], [0.0, 11.88, 0.0], [0.0, 0.0, 11.88]], "sites_fractional": [["O", 0.1559, 0.494, 0.1433], ["O", 0.8597, 0.6766, 0.9726], ["O", 0.5594, 0.812, 0.0402], ["O", 0.5029, 0.9068, 0.7048], ["O", 0.7056, 0.8622, 0.6204], ["O", 0.3543, 0.7794, 0.9524], ["O", 0.2404, 0.7831, 0.4687], ["O", 0.4588, 0.3079, 0.9713], ["Ta", 0.3602, 0.5448, 0.7137], ["O", 0.6064, 0.1361, 0.4159], ["Ta", 0.6451, 0.5384, 0.7849], ["O", 0.5487, 0.99, 0.9225], ["N", 0.82, 0.504, 0.4644], ["Ta", 0.9245, 0.543, 0.8915], ["Ta", 0.1765, 0.3354, 0.174], ["O", 0.9467, 0.1644, 0.8957], ["Si", 0.2422, 0.722, 0.9016], ["O", 0.1214, 0.6965, 0.2104], ["O", 0.7063, 0.6847, 0.1617], ["O", 0.2768, 0.9814, 0.3537], ["Si", 0.6851, 0.1582, 0.3048], ["Ta", 0.6011, 0.9865, 0.0839], ["Ta", 0.6305, 0.7137, 0.3018], ["O", 0.3176, 0.3226, 0.131], ["O", 0.2495, 0.5211, 0.6026], ["N", 0.7198, 0.8438, 0.3355], ["Ta", 0.8172, 0.9101, 0.2324], ["O", 0.4354, 0.666, 0.6407], ["O", 0.0976, 0.6926, 0.6221], ["N", 0.4802, 0.951, 0.1805], ["Si", 0.9427, 0.4329, 0.4556], ["O", 0.0847, 0.0135, 0.7982], ["O", 0.727, 0.4287, 0.1963], ["O", 0.9225, 0.0238, 0.2685], ["O", 0.4574, 0.8537, 0.4994], ["O", 0.1171, 0.3054, 0.0156], ["Si", 0.1958, 0.6232, 0.1252], ["N", 0.1671, 0.8076, 0.8103], ["O", 0.6209, 0.6803, 0.48], ["Si", 0.0626, 0.7308, 0.7447], ["O", 0.6406, 0.3695, 0.8163], ["O", 0.0092, 0.1777, 0.6797], ["O", 0.6111, 0.3712, 0.4062], ["Ta", 0.6681, 0.5088, 0.4781], ["Ta", 0.1491, 0.6491, 0.4771], ["Si", 0.0336, 0.2363, 0.5595], ["Si", 0.1953, 0.9423, 0.7648], ["O", 0.4899, 0.7474, 0.252], ["O", 0.2766, 0.612, 0.8245], ["O", 0.488, 0.1709, 0.7692], ["Ta", 0.9707, 0.3039, 0.9775], ["O", 0.8058, 0.2029, 0.3383], ["Ta", 0.4596, 0.0175, 0.8027], ["Ta", 0.3141, 0.9221, 0.4933], ["O", 0.7503, 0.9012, 0.0814], ["O", 0.3056, 0.995, 0.8302], ["O", 0.7347, 0.8393, 0.8701], ["O", 0.3285, 0.6537, 0.1411], ["N", 0.0242, 0.1524, 0.4472], ["O", 0.3833, 0.3327, 0.4783], ["O", 0.9288, 0.5773, 0.2411], ["O", 0.1574, 0.299, 0.5608], ["Ta", 0.9669, 0.1742, 0.3078], ["Si", 0.9974, 0.6928, 0.2637], ["O", 0.9265, 0.7968, 0.2141], ["O", 0.6133, 0.5468, 0.318], ["O", 0.39, 0.081, 0.5165], ["O", 0.9568, 0.3677, 0.3273], ["O", 0.9389, 0.3352, 0.5501], ["O", 0.8659, 0.0198, 0.7502], ["Si", 0.9783, 0.0972, 0.7814], ["Ta", 0.8802, 0.4327, 0.188], ["O", 0.0245, 0.7081, 0.3968], ["O", 0.6963, 0.0483, 0.2204], ["O", 0.6464, 0.6122, 0.9361], ["O", 0.2806, 0.8867, 0.1394], ["N", 0.9162, 0.462, 0.0343], ["O", 0.3716, 0.3785, 0.7247], ["O", 0.0628, 0.4983, 0.4743], ["Ta", 0.4557, 0.1924, 0.4323], ["O", 0.1038, 0.1965, 0.2162], ["O", 0.9734, 0.3936, 0.843], ["Ta", 0.4897, 0.3283, 0.8236], ["O", 0.1646, 0.6688, 0.9998], ["Ta", 0.2398, 0.4053, 0.4745], ["O", 0.4968, 0.4034, 0.1915], ["O", 0.6216, 0.4878, 0.6282], ["O", 0.0428, 0.6209, 0.8215], ["O", 0.2295, 0.9484, 0.6315], ["O", 0.4859, 0.512, 0.8232], ["Ta", 0.7144, 0.7314, 0.008], ["Ta", 0.4663, 0.2494, 0.1343], ["Ta", 0.3411, 0.0266, 0.2041], ["Ta", 0.8051, 0.8747, 0.7399], ["O", 0.6302, 0.6863, 0.7217], ["Si", 0.6095, 0.4048, 0.268], ["O", 0.5708, 0.1407, 0.067], ["O", 0.9393, 0.7932, 0.7321], ["O", 0.8059, 0.5386, 0.7901], ["O", 0.3483, 0.1223, 0.0821], ["O", 0.9111, 0.2746, 0.1331], ["O", 0.2, 0.3555, 0.3322], ["Ta", 0.5579, 0.7733, 0.6049], ["O", 0.6173, 0.2561, 0.2334], ["Ta", 0.407, 0.7927, 0.1103], ["N", 0.4084, 0.1697, 0.2841], ["O", 0.2543, 0.5577, 0.4009]]}, "structure_after_r2scan": {"lattice_angstrom": [[11.912, -0.237, 0.256], [-0.237, 11.647, -0.066], [0.256, -0.066, 12.064]], "sites_fractional": [["O", 0.1403, 0.4888, 0.1474], ["O", 0.8583, 0.669, 0.9713], ["O", 0.5569, 0.8077, 0.0395], ["O", 0.5026, 0.9028, 0.7093], ["O", 0.7047, 0.8808, 0.6134], ["O", 0.3465, 0.7843, 0.9553], ["O", 0.241, 0.7956, 0.4659], ["O", 0.4661, 0.3059, 0.9727], ["Ta", 0.3677, 0.5402, 0.7208], ["O", 0.6034, 0.1283, 0.406], ["Ta", 0.6507, 0.5427, 0.7766], ["O", 0.5417, 0.9869, 0.9266], ["N", 0.808, 0.5015, 0.4645], ["Ta", 0.9251, 0.5304, 0.8912], ["Ta", 0.181, 0.3316, 0.1767], ["O", 0.9485, 0.1541, 0.8993], ["Si", 0.237, 0.7217, 0.9022], ["O", 0.1215, 0.7001, 0.2099], ["O", 0.6953, 0.6807, 0.1564], ["O", 0.2872, 0.9853, 0.3611], ["Si", 0.6857, 0.1564, 0.2985], ["Ta", 0.6015, 0.9844, 0.079], ["Ta", 0.6194, 0.7102, 0.2967], ["O", 0.3244, 0.3318, 0.1344], ["O", 0.2738, 0.5161, 0.6043], ["N", 0.7121, 0.8432, 0.3289], ["Ta", 0.8132, 0.9109, 0.2264], ["O", 0.4586, 0.6696, 0.6613], ["O", 0.1056, 0.6957, 0.6213], ["N", 0.4784, 0.9519, 0.1786], ["Si", 0.933, 0.4366, 0.4602], ["O", 0.0865, 0.0163, 0.7869], ["O", 0.7388, 0.4256, 0.208], ["O", 0.9176, 0.0237, 0.2736], ["O", 0.4673, 0.8565, 0.502], ["O", 0.1276, 0.2974, 0.0174], ["Si", 0.1879, 0.6191, 0.1229], ["N", 0.163, 0.8063, 0.8139], ["O", 0.6159, 0.6794, 0.475], ["Si", 0.0607, 0.7273, 0.744], ["O", 0.6428, 0.3702, 0.8026], ["O", 0.9954, 0.1794, 0.6822], ["O", 0.5938, 0.3633, 0.4044], ["Ta", 0.6567, 0.5081, 0.478], ["Ta", 0.1366, 0.6668, 0.4694], ["Si", 0.0207, 0.2417, 0.5642], ["Si", 0.1976, 0.9435, 0.7681], ["O", 0.4812, 0.7411, 0.2488], ["O", 0.2779, 0.6116, 0.8257], ["O", 0.4921, 0.1668, 0.7694], ["Ta", 0.9822, 0.2944, 0.9825], ["O", 0.804, 0.2076, 0.333], ["Ta", 0.4581, 0.0136, 0.809], ["Ta", 0.328, 0.9309, 0.4983], ["O", 0.7504, 0.8986, 0.0768], ["O", 0.3018, 0.998, 0.8388], ["O", 0.7311, 0.8376, 0.8723], ["O", 0.3219, 0.6447, 0.1338], ["N", 0.0125, 0.158, 0.451], ["O", 0.3756, 0.3414, 0.4718], ["O", 0.9278, 0.5829, 0.2447], ["O", 0.1447, 0.3099, 0.5611], ["Ta", 0.9667, 0.1773, 0.3121], ["Si", 0.9953, 0.7048, 0.2615], ["O", 0.926, 0.8009, 0.2036], ["O", 0.6122, 0.5415, 0.3193], ["O", 0.3964, 0.0941, 0.5146], ["O", 0.957, 0.3707, 0.3344], ["O", 0.9276, 0.3402, 0.5558], ["O", 0.8679, 0.0003, 0.7534], ["Si", 0.974, 0.0896, 0.7804], ["Ta", 0.8906, 0.4324, 0.1926], ["O", 0.0172, 0.7296, 0.392], ["O", 0.6996, 0.0482, 0.2107], ["O", 0.6453, 0.6182, 0.9217], ["O", 0.278, 0.8817, 0.1479], ["N", 0.9175, 0.4528, 0.0354], ["O", 0.3682, 0.3724, 0.7406], ["O", 0.0478, 0.5145, 0.478], ["Ta", 0.4637, 0.2072, 0.4251], ["O", 0.1112, 0.1882, 0.2232], ["O", 0.9857, 0.3842, 0.8491], ["Ta", 0.4916, 0.3267, 0.825], ["O", 0.1572, 0.6609, 0.9997], ["Ta", 0.2373, 0.413, 0.474], ["O", 0.5099, 0.4059, 0.1831], ["O", 0.6029, 0.4896, 0.6252], ["O", 0.043, 0.6126, 0.8164], ["O", 0.2455, 0.9476, 0.6388], ["O", 0.4931, 0.5112, 0.8246], ["Ta", 0.718, 0.7308, 0.0049], ["Ta", 0.4699, 0.249, 0.1311], ["Ta", 0.3394, 0.0253, 0.2089], ["Ta", 0.7973, 0.8531, 0.7343], ["O", 0.6776, 0.6948, 0.7042], ["Si", 0.6122, 0.4009, 0.2666], ["O", 0.5761, 0.1418, 0.0637], ["O", 0.9362, 0.7795, 0.7288], ["O", 0.8077, 0.5224, 0.795], ["O", 0.3485, 0.1242, 0.0889], ["O", 0.9293, 0.2719, 0.1421], ["O", 0.1982, 0.3647, 0.3317], ["Ta", 0.5673, 0.782, 0.6021], ["O", 0.6194, 0.2537, 0.2303], ["Ta", 0.4034, 0.7894, 0.1092], ["N", 0.4102, 0.1757, 0.2839], ["O", 0.2449, 0.5709, 0.4074]]}, "run_times": ["r²SCAN and HSE06 on the channel's crystal in our DFT code (4 atoms): 11 s on 16 vCPUs (Intel Xeon).", "melt, quench and vibrations of the glass with PET-MAD, 6 runs (107 atoms): 1,890 to 1,976 s each on 4 vCPUs (AMD EPYC).", "r²SCAN relaxation of the glass in our DFT code, 6 runs (107 atoms): 198 to 569 s each on 16 vCPUs (Intel Xeon).", "levels of the glass in our DFT code, once with HSE06 and twice with dielectric-dependent PBE0, 6 runs (107 atoms): 287 to 673 s each on 16 vCPUs (Intel Xeon).", "melt and quench of the insulator on the channel with PET-MAD, 10 runs (283 atoms): 1,094 to 1,608 s each on 16 vCPUs (AMD EPYC).", "r²SCAN relaxation of the stack in our DFT code, 10 runs (373 atoms): 420 to 761 s each on 16 vCPUs (Intel Xeon)."]}